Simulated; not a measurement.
{"formula": "Na4Mn2O5", "space_group": "Fddd", "property": "lattice thermal conductivity", "of": {"temperature_K": 600}, "method": {"name": "the phonons' Boltzmann equation with three-phonon, four-phonon and isotope scattering but none by spins, and wave-like tunnelling between branches, on forces from r²SCAN+U", "program": "The DFT code, phono3py 4.13 and FourPhonon 1.3, with our own scripts for the force constants", "known_error": "In our test of r²SCAN near 300 K on 7 crystals with such strongly damped phonons, it was typically a factor of 1.4 from the measured value, and mostly too low. None of those was a metal or a magnet, or held hydrogen."}, "notes": ["The conductivity is a mean over directions, for the perfect lattice as it is at 0 K, whether or not that survives to this temperature.", "The force constants were fitted to the forces in 64 randomly displaced supercells, with Born charges found by perturbation theory with PBEsol+U, on the crystal as relaxed in that, with a U of 3.9 eV on Mn.", "The forces are those of the antiferromagnetic state that was calculated, at 0 K. Heat that the spins carry is left out, and so is their scattering of phonons. That scattering would lower the lattice's part, above all where the spins are disordered. In our test at 300 K, MnF₂, MnO and MnTe, and NiO and Fe₂O₃ with a U, came out at 0.7 to 1.4 times their measured conductivities, but Cr₂O₃ at 3.4 times.", "The strongest bonds set the cubic forces' share, which says little of a loosely held atom.", "The carriers' medians are weighted by the heat that each mode carries, and that of the free path needn't be the product of the other two. These medians follow whichever modes still carry the heat, so more scattering can raise them.", "The carriers' speed along a direction is only its part that way, and the figures that name no direction are of the mean.", "Branches are counted from the lowest at each wavevector.", "The phonons' mesh has 252 wavevectors, and a listed mode's share of the heat is that of all its equivalent wavevectors together. The modes nearest Γ also stand for the longer waves that the mesh misses, so their shares, and those of the lowest frequencies, depend on the mesh.", "Tunnelling between branches is in the conductivity, and is left out of the shares of the heat and of the medians.", "An element's sites are numbered in the order in which the structure lists them.", "The heat capacity and the diffusivity too are the vibrations' alone.", "Wavevectors q are in the reciprocal axes of the conventional cell.", "The remaining notes are on the crystal's structure and ground state.", "In our tests on oxides, the gap in r²SCAN with a U missed measured ones by 0.5 eV on average, and was about as often too wide as too narrow.", "r²SCAN+U can choose the wrong magnetic order, or give one to a crystal that really has none."], "caution": "Some of these results are doubtful; see the notes after them.", "structure": {"origin_choice": 2, "cell": {"a": 5.738, "b": 9.353, "c": 19.584}, "sites": [["Na", "32h", 0.1214, 0.3746, 0.4651], ["Mn", "16f", 0.125, 0.3462, 0.125], ["O", "8a", 0.125, 0.125, 0.125], ["O", "16g", 0.125, 0.125, 0.3096], ["O", "16g", 0.125, 0.125, 0.4414]], "relaxed_in": "r²SCAN+U (U = 1.7 eV on Mn)", "starting_structure": "a measured one from the Crystallography Open Database"}, "values": {"conductivity_W_per_m_K": 4.5, "conductivity_by_axis_W_per_m_K": {"a": 7.4, "b": 2.5, "c": 3.7}, "isotopically_pure_conductivity_W_per_m_K": 4.5, "conductivity_in_100_nm_grains_W_per_m_K": 3.8, "conductivity_by_axis_within_one_100_nm_grain_W_per_m_K": {"a": 6.4, "b": 2.2, "c": 2.8}, "frequency_below_which_heat_is_carried_in_100_nm_grains_cm-1": {"50%": 102, "90%": 286}, "percent_of_heat_by_the_lowest_three_branches_in_100_nm_grains": 58, "lattice_thermal_diffusivity_mm2_per_s": 1.4, "isochoric_heat_capacity_MJ_per_m3_K": 3.28, "heat_carriers": {"median_free_path_nm": 12, "median_speed_km_per_s": 3.8, "median_lifetime_ps": 2.7, "percent_of_heat_capacity_that_carries_half_the_heat": 1.2}, "heat_carriers_along_the_best_direction": {"median_speed_km_per_s": 3.2, "median_lifetime_ps": 2.5, "percent_of_heat_capacity_that_carries_half_the_heat": 0.92}, "heat_carriers_along_the_worst_direction": {"median_speed_km_per_s": 2.8, "median_lifetime_ps": 2.3, "percent_of_heat_capacity_that_carries_half_the_heat": 0.39}, "frequency_below_which_heat_is_carried_cm-1": {"50%": 95, "90%": 242}, "percent_of_heat_by_frequency_cm-1": {"0 to 50": 19, "50 to 100": 37, "100 to 150": 23, "150 to 200": 7, "200 to 250": 4, "250 to 300": 2, "300 to 350": 2, "350 to 400": 1, "over 400": 5}, "percent_of_heat_by_branch": {"1": 27, "2": 19, "3": 18, "4": 7, "5": 7, "6": 2, "7 to 66": 19}, "modes_that_carry_the_most_heat": [{"branch": 1, "at": "q = (0, 0, 1/3)", "equivalent_wavevectors": 2, "frequency_cm-1": 22, "speed_km_per_s": 3.9, "lifetime_ps": 79, "percent_of_heat": 3.8}, {"branch": 3, "at": "q = (1/7, 0, 0)", "equivalent_wavevectors": 2, "frequency_cm-1": 68, "speed_km_per_s": 7.8, "lifetime_ps": 9.6, "percent_of_heat": 3.3}, {"branch": 1, "at": "q = (1/7, 0, 1/3)", "equivalent_wavevectors": 4, "frequency_cm-1": 34, "speed_km_per_s": 3.4, "lifetime_ps": 25, "percent_of_heat": 2.6}, {"branch": 2, "at": "q = (0, 1/3, 0)", "equivalent_wavevectors": 2, "frequency_cm-1": 46, "speed_km_per_s": 3.8, "lifetime_ps": 21, "percent_of_heat": 2.5}, {"branch": 3, "at": "q = (0, 0, 1/3)", "equivalent_wavevectors": 2, "frequency_cm-1": 40, "speed_km_per_s": 7.0, "lifetime_ps": 16, "percent_of_heat": 2.4}, {"branch": 2, "at": "q = (1/7, 0, 1/3)", "equivalent_wavevectors": 4, "frequency_cm-1": 44, "speed_km_per_s": 4.4, "lifetime_ps": 11, "percent_of_heat": 2.0}, {"branch": 3, "at": "q = (1/7, 0, 1/3)", "equivalent_wavevectors": 4, "frequency_cm-1": 76, "speed_km_per_s": 7.5, "lifetime_ps": 3.7, "percent_of_heat": 1.9}, {"branch": 1, "at": "q = (1/7, 0, 0)", "equivalent_wavevectors": 2, "frequency_cm-1": 27, "speed_km_per_s": 3.2, "lifetime_ps": 30, "percent_of_heat": 1.8}], "heat_capacity_weighted_anharmonic_linewidth_percent_of_frequency": 4.3, "cubic_forces_at_classical_thermal_displacements_percent_of_harmonic": 25, "four_phonon_percent_of_heat_carrying_phonons_scattering": 13, "tunnelling_percent_of_conductivity": 17}, "ground_state": {"method": "r²SCAN+U", "program": "dft", "energy_above_hull_meV_per_atom": 0, "magnetic_order": "antiferromagnetic"}, "notes_on_the_results": {"notes": ["The conductivity would be 14% higher without four-phonon scattering, and 4% higher in the relaxation-time approximation.", "Our own correction for the longest sound waves, which phono3py's mesh samples poorly, gives 8% of the conductivity.", "The grains' walls are taken to scatter every phonon. The conductivity in grains includes 0.78 W/(m K) of tunnelling, which was calculated again with the walls' scattering added to the modes' widths. The values by axis within one grain include tunnelling.", "Tunnelling isn't calculated again for the mean values without four-phonon scattering and with one isotope of each element, but is held at 0.78 W/(m K).", "By the fitted force constants, the lowest optical mode at Γ is 99 cm⁻¹, moving the atoms mostly along a, with 56% of its kinetic energy on Mn, 31% on O (17% on O2 and 14% on O3) and 13% on Na; and the lowest mode of the waves that double the cell, at the zone-boundary point q = (0, 0, 1), is 65 cm⁻¹, moving the atoms mostly along a, with 43% of its kinetic energy on Mn, 29% on Na and 27% on O (13% on O2 and 11% on O3). A mode can be low because its atoms are heavy, so these shares needn't show which atom is held most loosely.", "At 600 K its phonons are strongly damped. Heat then also shifts their frequencies, which is left out, and can change the value by a third or more.", "A separate calculation of its harmonic spectrum, by frozen waves, found no imaginary mode at its own wavevectors."]}, "run_times": {"this_property": ["Drawing of randomly displaced supercells: 2 s on 4 vCPUs (AMD EPYC).", "r²SCAN+U single point, 68 runs (spin-polarised): from 18 s (66 atoms, 6 k-points) to 63 s (110 atoms, 6 k-points) on 16 vCPUs (AMD EPYC), summing to 41 min.", "PBEsol+U single point, 4 runs (22 atoms, spin-polarised): from 12 s (20 k-points, light settings) to 21 s (48 k-points) on 4 vCPUs (AMD EPYC), summing to 65 s.", "PBEsol+U single point (22 atoms, 189 k-points, spin-polarised): 19 s on 16 vCPUs (AMD EPYC).", "PBEsol+U search for the lowest filling of the orbitals, 2 runs (22 atoms, 15 k-points, spin-polarised, light settings): 12 s each on 4 vCPUs (AMD EPYC).", "PBEsol+U relaxation (22 atoms, 48 k-points, spin-polarised, 5 steps): 15 s on 16 vCPUs (AMD EPYC).", "PBEsol+U single point with band energies, 3 runs (22 atoms, 189 k-points, spin-polarised): from 23 s (bands at 40 k-points) to 27 s (bands at 61 k-points) on 16 vCPUs (AMD EPYC), summing to 76 s.", "PBEsol+U DFPT permittivity and Born charges with their ground state (22 atoms, 75 k-points, further k-points of its own for the field's response, spin-polarised): 64 s on 16 vCPUs (AMD EPYC).", "phono3py and FourPhonon, phonon Boltzmann transport with three-phonon scattering and randomly sampled four-phonon processes, after a fit of force constants to given forces (22 atoms, 252 three-phonon q-points): 4.2 min on 16 vCPUs (AMD EPYC).", "Together these used 13 vCPU-hours."]}}